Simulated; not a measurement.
{"formula": "NdPdP", "space_group": "P6_3/mmc", "property": "band gap", "method": {"name": "HSE06, without phonons or spin–orbit coupling", "program": "our DFT code", "known_error": "In our tests HSE06 closed several narrow gaps, of up to 0.3 eV, and an optical one of 0.75 eV. A zero can also be false where the real crystal has a lower symmetry."}, "notes": ["The remaining notes are on the crystal's structure and ground state.", "Nd is calculated as trivalent, with its 4f electrons held in the core, so their moment and levels are left out. Its PAW file is pslibrary's, regenerated with an added f projector that was set by agreement with VASP."], "values": {"band_gap_eV": 0.0}, "structure": {"cell": {"a": 4.213, "c": 7.886}, "sites": [["Nd", "2a", 0, 0, 0], ["Pd", "2c", "1/3", "2/3", 0.25], ["P", "2d", "1/3", "2/3", 0.75]], "relaxed_in": "r²SCAN", "starting_structure": "a measured one from the Crystallography Open Database"}, "ground_state": {"method": "r²SCAN", "program": "our DFT code", "energy_above_hull_meV_per_atom": 0, "band_gap_eV": 0.0, "magnetic_order_without_4f_moments": "none"}, "run_times": {"this_property": ["Our DFT code, HSE06 single point with band energies (6 atoms, 196 k-points, bands at 3 k-points): 59 s on 16 vCPUs (AMD EPYC)."]}}